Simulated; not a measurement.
{"formula": "Rb2PdF6", "space_group": "Fm-3m", "property": "point defect", "of": {"defect": "Ce on Pd's site"}, "method": {"name": "r²SCAN supercell at one k-point, searched from several starting structures in PBEsol, corrected for its size, and set against HSE06's band edges", "program": "VASP 6.6.1, with our DFT code for the band edges and the permittivity, and pydefect 0.10.1 for the correction", "known_error": "Levels of a 4f shell weren't checked against measurement, but in r²SCAN Eu's lay 1.1 and 2.9 eV nearer the valence band, in two crystals, than an empirical model of spectra puts them; formation energies were 0.5 eV off for Schottky and Frenkel pairs, nearly all in halides, and a like calculation of neutral oxygen vacancies was 0.8 eV off."}, "notes": ["An electron that might trap itself beside it wasn't sought. Only the nearest neighbours are listed, so longer bonds may be left out.", "The remaining notes are on the crystal's structure and ground state.", "In our tests on compounds of Rh, Ir, Pd, Pt or Au with oxygen or a halogen, the gap in r²SCAN was typically 30 to 50% narrower than HSE06's, which may itself be too wide."], "caution": "Some of these results are doubtful; see the notes after them.", "values": {"stable_charges": null, "transition_levels": null, "formation_energy_with_fermi_level_at_valence_band_top_eV": null, "formation_energy_with_fermi_level_in_mid_gap_eV": null}, "structure": {"cell": {"a": 8.538}, "sites": [["Rb", "8c", 0.25, 0.25, 0.25], ["Pd", "4a", 0, 0, 0], ["F", "24e", 0.2246, 0, 0]], "relaxed_in": "r²SCAN", "starting_structure": "a calculated one from the Materials Project"}, "ground_state": {"method": "r²SCAN", "program": "our DFT code", "energy_above_hull_meV_per_atom": 0, "magnetic_order": "none"}, "notes_on_the_results": {"notes": ["Charges from +2 to −2 were calculated, in a supercell of 54 atoms whose images lie 10.5 Å apart. There, at one mean-value k-point, away from Γ, VASP relaxed 14 defect structures with PBEsol, and then, with r²SCAN, the best at each charge that the defect held. A relaxation stops, often at its first step in the second functional, once it is predicted to gain under 4 meV more in the first or 8 meV in the second, and that gain is counted. One that runs out of steps may have up to 50 meV left. The size correction (after Kumagai and Oba) uses a static permittivity of 4.9.", "The band edges are HSE06's, by our DFT code, 4.6 eV apart. Aligned by the mean electrostatic potential, HSE06's valence-band top lies 1.32 eV below r²SCAN's, and its conduction-band bottom 0.54 eV above r²SCAN's, whose gap is 2.75 eV with the supercell's settings. Unless it is said below, a deep level stays put while those edges move, so its depth changes by that edge's shift.", "The defect's levels aren't settled, since at a charge of +2 a run didn't finish or didn't settle.", "The study goes on without counting those runs of the defect, so none of the numbers below is settled. That leaves no calculated state at a charge of +2, though one there may be stable. It may lie far lower, so any formation energy below may be far too high, and any charge beyond those that were calculated is a guess. As the Fermi level rises through the gap, the defect's charge goes from +1 to 0. (+1/0) lies 0.96 eV above the valence-band top and 3.65 eV below the conduction-band bottom: its hole traps itself on a single Pd (one with 6 F neighbours). That comes from the closed shell's own orbital, counted from the band edge, which avoids the self-interaction that spreads such a carrier. This level moves with that edge, so HSE06's shift is no part of its depth. This study doesn't try the perfect crystal, which may trap a hole as deeply by itself.", "At a charge of 0, it has 6 F at 2.14 Å, where Pd had 6 F at 1.92 Å. At a charge of +1 the defect has the trapped hole. 58% of its orbital is on one Pd, with 41% in all on four F nearby. The Pd's 6 bonds to F, of 1.92 Å, shorten by between 0.02 and 0.06 Å. Farther out, seven Rb at 3.67 to 3.70 Å move most, by 0.14 to 0.17 Å outwards.", "Formation energy, not settled: 1.14 eV with the Fermi level in mid-gap (0.19 eV at the valence-band top and 1.14 eV at the conduction-band bottom), under the conditions of growth that favour the defect most, with chemical potentials, counted from the elements at 0 K, of −16.79 eV for Ce and −5.10 eV for Pd, in equilibrium with solid Rb₂CeF₆ (structure by analogy).", "At a charge of +1 the defect can capture an electron from the conduction-band bottom, which frees 3.65 eV. Its luminescence isn't settled, since its levels aren't, so these numbers are only for information. The atoms then move, by 4.2 amu^½ Å in mass-weighted distance, and give 0.89 eV to phonons, so the emission peaks at 2.76 eV. Of that relaxation, 0.38 eV is the correction for the cell's size, mostly for the ions' polarisation beyond it. The motion and its forces are only those within the cell. By the forces that set off that motion, the phonons' mean energy is 51 meV, and so the Huang–Rhys factor is 17. That makes the band 0.50 eV wide at half its height in the cold, and 0.58 eV at 300 K. The two states' parabolas cross 2.1 eV up, which is the classical barrier to capture without light. Any error in HSE06's gap passes into these energies.", "At a charge of +2 at least one starting structure didn't settle, or rearranged the whole cell, and is left out. Where Ce has a partly filled d or f shell, its levels are less sure, since r²SCAN misplaces such a shell. Spin–orbit coupling is left out, though it is strong in the f shell of Ce.", "Another form of this crystal is 2 meV per atom lower, so this one may be unstable to a distortion that this supercell can't hold."]}, "run_times": {"this_property": ["Our DFT code, r²SCAN single point (9 atoms, 4×4×4 k-mesh): 6 s on 4 vCPUs (AMD EPYC).", "Our DFT code, HSE06 single point (9 atoms, 4×4×4 k-mesh): 11 s on 16 vCPUs (AMD EPYC).", "Our DFT code, r²SCAN single point with band energies (9 atoms, 5×5×5 k-mesh, bands at 4 k-points): 7 s on 4 vCPUs (AMD EPYC).", "Our DFT code, r²SCAN DFPT Γ-point phonons, permittivity and Born charges with their ground state (9 atoms, 5×5×5 k-mesh, further k-points of its own for the field's response): 17 s on 16 vCPUs (AMD EPYC).", "pydefect, finite-size charge corrections, 12 runs: 2 to 3 s each on 4 vCPUs (AMD EPYC), summing to 26 s.", "Its runs, timed or not, include those on the perfect crystal, and any on an element, but not those behind its hull of competing phases."]}}